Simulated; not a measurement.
{"series": "On β-ZrF₄(-111), one Zr atom takes one acac after another", "what_changes": "their number", "about": "These values are gathered from the members' own records, and the series may have further members that aren't given here. A pair of members is compared in the methods that have both. The methods disagree on it if two put it in opposite orders, each by more than any stated margin, and it's otherwise too close to tell if one is within that margin. Signs are counted likewise. A percentage is null where the mean size is within the margin. Agreement between methods doesn't show that they're right.", "quantities": [{"quantity": "the energy to take up the last ligand from its acid, in eV", "methods_and_checks": ["A model of a step in thermal atomic layer etching. Materials and reagents are varied systematically, so this pair needn't be a known or workable etch. Each value is the energy of its equation's right side less the left, so a large positive one is a very unfavourable step. What isn't in square brackets is a gas. Each gas is the one written molecule, though some would condense or form dimers, as those of Al and Ga do strongly. Plane-wave PAW DFT, with no zero-point terms. Learned potentials proposed the structures, r²SCAN+rVV10 converged them, and any other method is a single point on those. RPBE has no dispersion term, so can put a state that dispersion binds, as it does a large adsorbed molecule, far too high. This sort missed our check against the temperatures at which chlorosilanes and TiCl₄ begin to etch fluoride powders, which tests only an order. Over 17 cases, the energy of an atom's whole removal from one flat face in r²SCAN+rVV10 put 28 of 38 like pairs (74%) in the measured order, where the mark was 75% and chance gives 50%. Those cases rest on seven slabs, and no other ligand or sort of surface was tested. With two or more ligands on the atom, one search alone can miss a far lower form. "], "members": [{"member": "1", "note": "[surface] + Hacac → [Zr with 1 acac] + HF. acac is acetylacetonate.", "r²SCAN+rVV10": -0.4, "HSE06-D3(BJ)": -0.42, "rev-vdW-DF2": -0.25, "RPBE": 0.26, "ωB97M-V": -0.48}, {"member": "2", "note": "[Zr with 1 acac] + Hacac → [Zr with 2 acac] + HF. With 2 acac, the Zr atom has moved 3.2 Å from its site, and is already partly removed. acac is acetylacetonate.", "r²SCAN+rVV10": 0.01, "HSE06-D3(BJ)": -0.04, "rev-vdW-DF2": 0.01, "RPBE": 0.8, "ωB97M-V": -0.02}, {"member": "3", "note": "[Zr with 2 acac] + Hacac → [Zr with 3 acac] + HF. With 2 acac, the Zr atom has moved 3.2 Å from its site, and is already partly removed. With 3 acac, the Zr atom has moved 3.1 Å from its site, and is already partly removed. acac is acetylacetonate.", "r²SCAN+rVV10": 0.08, "HSE06-D3(BJ)": 0.06, "rev-vdW-DF2": 0.16, "RPBE": 1.04, "ωB97M-V": -0.09}, {"member": "4", "note": "[Zr with 3 acac] + Hacac → [Zr with 4 acac] + HF. With 3 acac, the Zr atom has moved 3.1 Å from its site, and is already partly removed. With 4 acac, the Zr atom has moved 2.6 Å from its site, and is already partly removed. acac is acetylacetonate. By a learned potential, the surface with 4 acac on its Zr atom and 4 F fewer is metastable by about 0.5 eV.", "r²SCAN+rVV10": 0.46, "HSE06-D3(BJ)": 0.54, "rev-vdW-DF2": 0.63, "RPBE": 2.27, "ωB97M-V": 0.28}], "agreement": {"margin": 0.03, "all methods but RPBE": {"on_each_member's_sign": {"agree": 2, "disagree": 1, "too_close_to_tell": 1}, "on_each_pair's_order": {"agree": 5, "disagree": 1}}, "all methods": {"on_each_member's_sign": {"agree": 1, "disagree": 3}, "on_each_pair's_order": {"agree": 5, "disagree": 1}}, "HSE06-D3(BJ) against r²SCAN+rVV10": {"on_each_member's_sign": {"agree": 3, "disagree": 0, "too_close_to_tell": 1}, "on_each_pair's_order": {"agree": 6, "disagree": 0}, "mean_difference": -0.0025, "mean_absolute_difference_as_percent_of_the_mean_size": 17.9, "mean_absolute_difference_in_changes_between_members_as_percent_of_their_mean_size": 14.7}, "rev-vdW-DF2 against r²SCAN+rVV10": {"on_each_member's_sign": {"agree": 3, "disagree": 0, "too_close_to_tell": 1}, "on_each_pair's_order": {"agree": 6, "disagree": 0}, "mean_difference": 0.1, "mean_absolute_difference_as_percent_of_the_mean_size": 42.1, "mean_absolute_difference_in_changes_between_members_as_percent_of_their_mean_size": 21.9}, "ωB97M-V against r²SCAN+rVV10": {"on_each_member's_sign": {"agree": 2, "disagree": 1, "too_close_to_tell": 1}, "on_each_pair's_order": {"agree": 5, "disagree": 1}, "mean_difference": -0.115, "mean_absolute_difference_as_percent_of_the_mean_size": 48.4, "mean_absolute_difference_in_changes_between_members_as_percent_of_their_mean_size": 20.4}, "RPBE against r²SCAN+rVV10": {"on_each_member's_sign": {"agree": 2, "disagree": 1, "too_close_to_tell": 1}, "on_each_pair's_order": {"agree": 6, "disagree": 0}, "mean_difference": 1.06, "mean_absolute_difference_as_percent_of_the_mean_size": 444.2, "mean_absolute_difference_in_changes_between_members_as_percent_of_their_mean_size": 136.6}}}, {"quantity": "the energy for the atom to leave with its ligands, in eV", "methods_and_checks": ["A model of a step in thermal atomic layer etching. Materials and reagents are varied systematically, so this pair needn't be a known or workable etch. Each value is the energy of its equation's right side less the left, so a large positive one is a very unfavourable step. What isn't in square brackets is a gas. Each gas is the one written molecule, though some would condense or form dimers, as those of Al and Ga do strongly. Plane-wave PAW DFT, with no zero-point terms. Learned potentials proposed the structures, r²SCAN+rVV10 converged them, and any other method is a single point on those. RPBE has no dispersion term, so can put a state that dispersion binds, as it does a large adsorbed molecule, far too high. This sort missed our check against the temperatures at which chlorosilanes and TiCl₄ begin to etch fluoride powders, which tests only an order. Over 17 cases, the energy of an atom's whole removal from one flat face in r²SCAN+rVV10 put 28 of 38 like pairs (74%) in the measured order, where the mark was 75% and chance gives 50%. Those cases rest on seven slabs, and no other ligand or sort of surface was tested. With two or more ligands on the atom, one search alone can miss a far lower form. "], "members": [{"member": "1", "note": "[Zr with 1 acac] → [vacancy] + ZrF₃(acac).", "r²SCAN+rVV10": 2.92, "HSE06-D3(BJ)": 2.61, "rev-vdW-DF2": 2.16, "RPBE": 0.36, "ωB97M-V": 2.92}, {"member": "2", "note": "[Zr with 2 acac] → [vacancy] + ZrF₂(acac)₂. With 2 acac, the Zr atom has moved 3.2 Å from its site, and is already partly removed.", "r²SCAN+rVV10": 2.71, "HSE06-D3(BJ)": 2.46, "rev-vdW-DF2": 2.03, "RPBE": -0.24, "ωB97M-V": 2.64}, {"member": "3", "note": "[Zr with 3 acac] → [vacancy] + ZrF(acac)₃. With 3 acac, the Zr atom has moved 3.1 Å from its site, and is already partly removed.", "r²SCAN+rVV10": 2.85, "HSE06-D3(BJ)": 2.69, "rev-vdW-DF2": 2.2, "RPBE": -0.52, "ωB97M-V": 2.91}, {"member": "4", "note": "[Zr with 4 acac] → [vacancy] + Zr(acac)₄. With 4 acac, the Zr atom has moved 2.6 Å from its site, and is already partly removed. By a learned potential, the surface with 4 acac on its Zr atom and 4 F fewer is metastable by about 0.5 eV.", "r²SCAN+rVV10": 2.67, "HSE06-D3(BJ)": 2.46, "rev-vdW-DF2": 1.91, "RPBE": -1.88, "ωB97M-V": 2.77}], "agreement": {"margin": 0.03, "all methods but RPBE": {"on_each_member's_sign": {"agree": 4, "disagree": 0}, "on_each_pair's_order": {"agree": 4, "disagree": 2}}, "all methods": {"on_each_member's_sign": {"agree": 1, "disagree": 3}, "on_each_pair's_order": {"agree": 3, "disagree": 3}}, "HSE06-D3(BJ) against r²SCAN+rVV10": {"on_each_member's_sign": {"agree": 4, "disagree": 0}, "on_each_pair's_order": {"agree": 4, "disagree": 1, "too_close_to_tell": 1}, "mean_difference": -0.233, "mean_absolute_difference_as_percent_of_the_mean_size": 8.3, "mean_absolute_difference_in_changes_between_members_as_percent_of_their_mean_size": 55.1}, "rev-vdW-DF2 against r²SCAN+rVV10": {"on_each_member's_sign": {"agree": 4, "disagree": 0}, "on_each_pair's_order": {"agree": 5, "disagree": 1}, "mean_difference": -0.712, "mean_absolute_difference_as_percent_of_the_mean_size": 25.6, "mean_absolute_difference_in_changes_between_members_as_percent_of_their_mean_size": 46.1}, "ωB97M-V against r²SCAN+rVV10": {"on_each_member's_sign": {"agree": 4, "disagree": 0}, "on_each_pair's_order": {"agree": 4, "disagree": 1, "too_close_to_tell": 1}, "mean_difference": 0.0225, "mean_absolute_difference_as_percent_of_the_mean_size": 2.1, "mean_absolute_difference_in_changes_between_members_as_percent_of_their_mean_size": 64.0}, "RPBE against r²SCAN+rVV10": {"on_each_member's_sign": {"agree": 1, "disagree": 3}, "on_each_pair's_order": {"agree": 5, "disagree": 1}, "mean_difference": -3.36, "mean_absolute_difference_as_percent_of_the_mean_size": 120.4, "mean_absolute_difference_in_changes_between_members_as_percent_of_their_mean_size": 718.0}}}, {"quantity": "the energy of the whole removal from this site, in eV", "methods_and_checks": ["A model of a step in thermal atomic layer etching. Materials and reagents are varied systematically, so this pair needn't be a known or workable etch. Each value is the energy of its equation's right side less the left, so a large positive one is a very unfavourable step. What isn't in square brackets is a gas. Each gas is the one written molecule, though some would condense or form dimers, as those of Al and Ga do strongly. Plane-wave PAW DFT, with no zero-point terms. Learned potentials proposed the structures, r²SCAN+rVV10 converged them, and any other method is a single point on those. RPBE has no dispersion term, so can put a state that dispersion binds, as it does a large adsorbed molecule, far too high. This sort missed our check against the temperatures at which chlorosilanes and TiCl₄ begin to etch fluoride powders, which tests only an order. Over 17 cases, the energy of an atom's whole removal from one flat face in r²SCAN+rVV10 put 28 of 38 like pairs (74%) in the measured order, where the mark was 75% and chance gives 50%. Those cases rest on seven slabs, and no other ligand or sort of surface was tested. With two or more ligands on the atom, one search alone can miss a far lower form. "], "members": [{"member": "1", "note": "[surface] + Hacac → [vacancy] + ZrF₃(acac) + HF.", "r²SCAN+rVV10": 2.52, "HSE06-D3(BJ)": 2.19, "rev-vdW-DF2": 1.9, "RPBE": 0.63, "ωB97M-V": 2.44}, {"member": "2", "note": "[surface] + 2 Hacac → [vacancy] + ZrF₂(acac)₂ + 2 HF.", "r²SCAN+rVV10": 2.31, "HSE06-D3(BJ)": 1.99, "rev-vdW-DF2": 1.79, "RPBE": 0.83, "ωB97M-V": 2.14}, {"member": "3", "note": "[surface] + 3 Hacac → [vacancy] + ZrF(acac)₃ + 3 HF.", "r²SCAN+rVV10": 2.54, "HSE06-D3(BJ)": 2.28, "rev-vdW-DF2": 2.12, "RPBE": 1.59, "ωB97M-V": 2.33}, {"member": "4", "note": "[surface] + 4 Hacac → [vacancy] + Zr(acac)₄ + 4 HF.", "r²SCAN+rVV10": 2.81, "HSE06-D3(BJ)": 2.59, "rev-vdW-DF2": 2.46, "RPBE": 2.5, "ωB97M-V": 2.47}], "agreement": {"margin": 0.03, "all methods but RPBE": {"on_each_member's_sign": {"agree": 4, "disagree": 0}, "on_each_pair's_order": {"agree": 4, "disagree": 1, "too_close_to_tell": 1}}, "all methods": {"on_each_member's_sign": {"agree": 4, "disagree": 0}, "on_each_pair's_order": {"agree": 3, "disagree": 2, "too_close_to_tell": 1}}, "HSE06-D3(BJ) against r²SCAN+rVV10": {"on_each_member's_sign": {"agree": 4, "disagree": 0}, "on_each_pair's_order": {"agree": 5, "disagree": 0, "too_close_to_tell": 1}, "mean_difference": -0.283, "mean_absolute_difference_as_percent_of_the_mean_size": 11.1, "mean_absolute_difference_in_changes_between_members_as_percent_of_their_mean_size": 25.7}, "rev-vdW-DF2 against r²SCAN+rVV10": {"on_each_member's_sign": {"agree": 4, "disagree": 0}, "on_each_pair's_order": {"agree": 5, "disagree": 0, "too_close_to_tell": 1}, "mean_difference": -0.478, "mean_absolute_difference_as_percent_of_the_mean_size": 18.8, "mean_absolute_difference_in_changes_between_members_as_percent_of_their_mean_size": 59.9}, "ωB97M-V against r²SCAN+rVV10": {"on_each_member's_sign": {"agree": 4, "disagree": 0}, "on_each_pair's_order": {"agree": 4, "disagree": 0, "too_close_to_tell": 2}, "mean_difference": -0.2, "mean_absolute_difference_as_percent_of_the_mean_size": 7.9, "mean_absolute_difference_in_changes_between_members_as_percent_of_their_mean_size": 53.9}, "RPBE against r²SCAN+rVV10": {"on_each_member's_sign": {"agree": 4, "disagree": 0}, "on_each_pair's_order": {"agree": 4, "disagree": 1, "too_close_to_tell": 1}, "mean_difference": -1.16, "mean_absolute_difference_as_percent_of_the_mean_size": 45.5, "mean_absolute_difference_in_changes_between_members_as_percent_of_their_mean_size": 346.7}}}, {"quantity": "the energy of the whole removal from the bulk crystal, in eV", "methods_and_checks": ["A model of a step in thermal atomic layer etching. Materials and reagents are varied systematically, so this pair needn't be a known or workable etch. Each value is the energy of its equation's right side less the left, so a large positive one is a very unfavourable step. What isn't in square brackets is a gas. Each gas is the one written molecule, though some would condense or form dimers, as those of Al and Ga do strongly. Plane-wave PAW DFT, with no zero-point terms. Learned potentials proposed the structures, r²SCAN+rVV10 converged them, and any other method is a single point on those. RPBE has no dispersion term, so can put a state that dispersion binds, as it does a large adsorbed molecule, far too high. This sort missed our check against the temperatures at which chlorosilanes and TiCl₄ begin to etch fluoride powders, which tests only an order. Over 17 cases, the energy of an atom's whole removal from one flat face in r²SCAN+rVV10 put 28 of 38 like pairs (74%) in the measured order, where the mark was 75% and chance gives 50%. Those cases rest on seven slabs, and no other ligand or sort of surface was tested. With two or more ligands on the atom, one search alone can miss a far lower form. "], "members": [{"member": "1", "note": "[Zr's share of the crystal] + Hacac → ZrF₃(acac) + HF.", "r²SCAN+rVV10": 2.36, "HSE06-D3(BJ)": 2.06, "rev-vdW-DF2": 1.77, "RPBE": 0.48, "ωB97M-V": 2.32}, {"member": "2", "note": "[Zr's share of the crystal] + 2 Hacac → ZrF₂(acac)₂ + 2 HF.", "r²SCAN+rVV10": 2.16, "HSE06-D3(BJ)": 1.86, "rev-vdW-DF2": 1.65, "RPBE": 0.68, "ωB97M-V": 2.02}, {"member": "3", "note": "[Zr's share of the crystal] + 3 Hacac → ZrF(acac)₃ + 3 HF.", "r²SCAN+rVV10": 2.39, "HSE06-D3(BJ)": 2.15, "rev-vdW-DF2": 1.99, "RPBE": 1.44, "ωB97M-V": 2.2}, {"member": "4", "note": "[Zr's share of the crystal] + 4 Hacac → Zr(acac)₄ + 4 HF.", "r²SCAN+rVV10": 2.66, "HSE06-D3(BJ)": 2.46, "rev-vdW-DF2": 2.33, "RPBE": 2.35, "ωB97M-V": 2.35}], "agreement": {"margin": 0.03, "all methods but RPBE": {"on_each_member's_sign": {"agree": 4, "disagree": 0}, "on_each_pair's_order": {"agree": 4, "disagree": 1, "too_close_to_tell": 1}}, "all methods": {"on_each_member's_sign": {"agree": 4, "disagree": 0}, "on_each_pair's_order": {"agree": 3, "disagree": 2, "too_close_to_tell": 1}}, "HSE06-D3(BJ) against r²SCAN+rVV10": {"on_each_member's_sign": {"agree": 4, "disagree": 0}, "on_each_pair's_order": {"agree": 5, "disagree": 0, "too_close_to_tell": 1}, "mean_difference": -0.26, "mean_absolute_difference_as_percent_of_the_mean_size": 10.9, "mean_absolute_difference_in_changes_between_members_as_percent_of_their_mean_size": 23.5}, "rev-vdW-DF2 against r²SCAN+rVV10": {"on_each_member's_sign": {"agree": 4, "disagree": 0}, "on_each_pair's_order": {"agree": 5, "disagree": 0, "too_close_to_tell": 1}, "mean_difference": -0.458, "mean_absolute_difference_as_percent_of_the_mean_size": 19.1, "mean_absolute_difference_in_changes_between_members_as_percent_of_their_mean_size": 58.2}, "ωB97M-V against r²SCAN+rVV10": {"on_each_member's_sign": {"agree": 4, "disagree": 0}, "on_each_pair's_order": {"agree": 4, "disagree": 0, "too_close_to_tell": 2}, "mean_difference": -0.17, "mean_absolute_difference_as_percent_of_the_mean_size": 7.1, "mean_absolute_difference_in_changes_between_members_as_percent_of_their_mean_size": 56.2}, "RPBE against r²SCAN+rVV10": {"on_each_member's_sign": {"agree": 4, "disagree": 0}, "on_each_pair's_order": {"agree": 4, "disagree": 1, "too_close_to_tell": 1}, "mean_difference": -1.16, "mean_absolute_difference_as_percent_of_the_mean_size": 48.3, "mean_absolute_difference_in_changes_between_members_as_percent_of_their_mean_size": 342.5}}}, {"quantity": "the energy to take up the last ligand from another reagent, in eV", "methods_and_checks": ["A model of a step in thermal atomic layer etching. Materials and reagents are varied systematically, so this pair needn't be a known or workable etch. Each value is the energy of its equation's right side less the left, so a large positive one is a very unfavourable step. What isn't in square brackets is a gas. Each gas is the one written molecule, though some would condense or form dimers, as those of Al and Ga do strongly. Plane-wave PAW DFT, with no zero-point terms. Learned potentials proposed the structures, r²SCAN+rVV10 converged them, and any other method is a single point on those. RPBE has no dispersion term, so can put a state that dispersion binds, as it does a large adsorbed molecule, far too high. This sort missed our check against the temperatures at which chlorosilanes and TiCl₄ begin to etch fluoride powders, which tests only an order. Over 17 cases, the energy of an atom's whole removal from one flat face in r²SCAN+rVV10 put 28 of 38 like pairs (74%) in the measured order, where the mark was 75% and chance gives 50%. Those cases rest on seven slabs, and no other ligand or sort of surface was tested. With two or more ligands on the atom, one search alone can miss a far lower form. "], "members": [{"member": "1", "note": "[surface] + Sn(acac)₂ → [Zr with 1 acac] + SnF(acac).", "r²SCAN+rVV10": -0.63, "HSE06-D3(BJ)": -0.65, "rev-vdW-DF2": -0.51, "RPBE": -0.3, "ωB97M-V": -0.63}, {"member": "2", "note": "[Zr with 1 acac] + Sn(acac)₂ → [Zr with 2 acac] + SnF(acac). With 2 acac, the Zr atom has moved 3.2 Å from its site, and is already partly removed.", "r²SCAN+rVV10": -0.22, "HSE06-D3(BJ)": -0.27, "rev-vdW-DF2": -0.26, "RPBE": 0.23, "ωB97M-V": -0.16}, {"member": "3", "note": "[Zr with 2 acac] + Sn(acac)₂ → [Zr with 3 acac] + SnF(acac). With 2 acac, the Zr atom has moved 3.2 Å from its site, and is already partly removed. With 3 acac, the Zr atom has moved 3.1 Å from its site, and is already partly removed.", "r²SCAN+rVV10": -0.15, "HSE06-D3(BJ)": -0.17, "rev-vdW-DF2": -0.1, "RPBE": 0.48, "ωB97M-V": -0.23}, {"member": "4", "note": "[Zr with 3 acac] + Sn(acac)₂ → [Zr with 4 acac] + SnF(acac). With 3 acac, the Zr atom has moved 3.1 Å from its site, and is already partly removed. With 4 acac, the Zr atom has moved 2.6 Å from its site, and is already partly removed. By a learned potential, the surface with 4 acac on its Zr atom and 4 F fewer is metastable by about 0.5 eV.", "r²SCAN+rVV10": 0.23, "HSE06-D3(BJ)": 0.32, "rev-vdW-DF2": 0.37, "RPBE": 1.7, "ωB97M-V": 0.14}], "agreement": {"margin": 0.03, "all methods but RPBE": {"on_each_member's_sign": {"agree": 4, "disagree": 0}, "on_each_pair's_order": {"agree": 5, "disagree": 1}}, "all methods": {"on_each_member's_sign": {"agree": 2, "disagree": 2}, "on_each_pair's_order": {"agree": 5, "disagree": 1}}, "HSE06-D3(BJ) against r²SCAN+rVV10": {"on_each_member's_sign": {"agree": 4, "disagree": 0}, "on_each_pair's_order": {"agree": 6, "disagree": 0}, "mean_difference": 0.0, "mean_absolute_difference_as_percent_of_the_mean_size": 14.6, "mean_absolute_difference_in_changes_between_members_as_percent_of_their_mean_size": 15.8}, "rev-vdW-DF2 against r²SCAN+rVV10": {"on_each_member's_sign": {"agree": 4, "disagree": 0}, "on_each_pair's_order": {"agree": 6, "disagree": 0}, "mean_difference": 0.0675, "mean_absolute_difference_as_percent_of_the_mean_size": 28.5, "mean_absolute_difference_in_changes_between_members_as_percent_of_their_mean_size": 23.0}, "ωB97M-V against r²SCAN+rVV10": {"on_each_member's_sign": {"agree": 4, "disagree": 0}, "on_each_pair's_order": {"agree": 5, "disagree": 1}, "mean_difference": -0.0275, "mean_absolute_difference_as_percent_of_the_mean_size": 18.7, "mean_absolute_difference_in_changes_between_members_as_percent_of_their_mean_size": 20.0}, "RPBE against r²SCAN+rVV10": {"on_each_member's_sign": {"agree": 2, "disagree": 2}, "on_each_pair's_order": {"agree": 6, "disagree": 0}, "mean_difference": 0.72, "mean_absolute_difference_as_percent_of_the_mean_size": 234.1, "mean_absolute_difference_in_changes_between_members_as_percent_of_their_mean_size": 135.8}}}, {"quantity": "the energy of the whole removal from this site by that reagent, in eV", "methods_and_checks": ["A model of a step in thermal atomic layer etching. Materials and reagents are varied systematically, so this pair needn't be a known or workable etch. Each value is the energy of its equation's right side less the left, so a large positive one is a very unfavourable step. What isn't in square brackets is a gas. Each gas is the one written molecule, though some would condense or form dimers, as those of Al and Ga do strongly. Plane-wave PAW DFT, with no zero-point terms. Learned potentials proposed the structures, r²SCAN+rVV10 converged them, and any other method is a single point on those. RPBE has no dispersion term, so can put a state that dispersion binds, as it does a large adsorbed molecule, far too high. This sort missed our check against the temperatures at which chlorosilanes and TiCl₄ begin to etch fluoride powders, which tests only an order. Over 17 cases, the energy of an atom's whole removal from one flat face in r²SCAN+rVV10 put 28 of 38 like pairs (74%) in the measured order, where the mark was 75% and chance gives 50%. Those cases rest on seven slabs, and no other ligand or sort of surface was tested. With two or more ligands on the atom, one search alone can miss a far lower form. "], "members": [{"member": "1", "note": "[surface] + Sn(acac)₂ → [vacancy] + ZrF₃(acac) + SnF(acac).", "r²SCAN+rVV10": 2.29, "HSE06-D3(BJ)": 1.96, "rev-vdW-DF2": 1.64, "RPBE": 0.06, "ωB97M-V": 2.29}, {"member": "2", "note": "[surface] + 2 Sn(acac)₂ → [vacancy] + ZrF₂(acac)₂ + 2 SnF(acac).", "r²SCAN+rVV10": 1.86, "HSE06-D3(BJ)": 1.54, "rev-vdW-DF2": 1.26, "RPBE": -0.3, "ωB97M-V": 1.85}, {"member": "3", "note": "[surface] + 3 Sn(acac)₂ → [vacancy] + ZrF(acac)₃ + 3 SnF(acac).", "r²SCAN+rVV10": 1.86, "HSE06-D3(BJ)": 1.59, "rev-vdW-DF2": 1.33, "RPBE": -0.11, "ωB97M-V": 1.89}, {"member": "4", "note": "[surface] + 4 Sn(acac)₂ → [vacancy] + Zr(acac)₄ + 4 SnF(acac).", "r²SCAN+rVV10": 1.9, "HSE06-D3(BJ)": 1.67, "rev-vdW-DF2": 1.42, "RPBE": 0.23, "ωB97M-V": 1.89}], "agreement": {"margin": 0.03, "all methods but RPBE": {"on_each_member's_sign": {"agree": 4, "disagree": 0}, "on_each_pair's_order": {"agree": 4, "disagree": 0, "too_close_to_tell": 2}}, "all methods": {"on_each_member's_sign": {"agree": 2, "disagree": 2}, "on_each_pair's_order": {"agree": 3, "disagree": 1, "too_close_to_tell": 2}}, "HSE06-D3(BJ) against r²SCAN+rVV10": {"on_each_member's_sign": {"agree": 4, "disagree": 0}, "on_each_pair's_order": {"agree": 5, "disagree": 0, "too_close_to_tell": 1}, "mean_difference": -0.288, "mean_absolute_difference_as_percent_of_the_mean_size": 14.5, "mean_absolute_difference_in_changes_between_members_as_percent_of_their_mean_size": 26.3}, "rev-vdW-DF2 against r²SCAN+rVV10": {"on_each_member's_sign": {"agree": 4, "disagree": 0}, "on_each_pair's_order": {"agree": 5, "disagree": 0, "too_close_to_tell": 1}, "mean_difference": -0.565, "mean_absolute_difference_as_percent_of_the_mean_size": 28.6, "mean_absolute_difference_in_changes_between_members_as_percent_of_their_mean_size": 43.6}, "ωB97M-V against r²SCAN+rVV10": {"on_each_member's_sign": {"agree": 4, "disagree": 0}, "on_each_pair's_order": {"agree": 4, "disagree": 0, "too_close_to_tell": 2}, "mean_difference": 0.0025, "mean_absolute_difference_as_percent_of_the_mean_size": 0.6, "mean_absolute_difference_in_changes_between_members_as_percent_of_their_mean_size": 9.8}, "RPBE against r²SCAN+rVV10": {"on_each_member's_sign": {"agree": 2, "disagree": 2}, "on_each_pair's_order": {"agree": 4, "disagree": 1, "too_close_to_tell": 1}, "mean_difference": -2.01, "mean_absolute_difference_as_percent_of_the_mean_size": 101.5, "mean_absolute_difference_in_changes_between_members_as_percent_of_their_mean_size": 140.6}}}]}